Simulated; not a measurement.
{"formula": "K2Cr2UTe6", "space_group": "C2/m", "property": "refractive index and optical absorption", "method": {"name": "r²SCAN+rVV10 by independent particles, moved to HSE06's gap, without excitons, local fields, phonons or spin–orbit coupling", "program": "dft", "known_error": "In our test on PbTe, whose gap spin–orbit coupling nearly closes, this method falsely made it a solar cell of 28% efficiency."}, "notes": ["Spin–orbit coupling, which is left out, splits a partly filled f shell, and may change the gap and this spectrum markedly.", "HSE06 can open a false gap in a magnetic chalcogenide, pnictide or intermetallic compound of V, Cr, Fe, Co or Ni that is really a metal, or make a real gap far too wide: in one of our tests three times the measured one.", "The onsets share the error of HSE06's gap. We have no test on such magnets, and in our tests on four magnetic dioxides of actinides HSE06 missed the measured gap by 0.3 eV on average.", "Coordinates of k are in the reciprocal axes of the conventional cell.", "The remaining notes are on the crystal's structure and ground state.", "A partly filled 5f shell has several states in r²SCAN, and a calculation can end in one that is up to 0.1 eV per atom above the lowest, with another gap and another ranking of the magnetic orders.", "The ground state's moments on uranium are the spins alone, without the orbital moments that spin–orbit coupling brings. The real moments on uranium, and their order, may be quite different, or they may vanish.", "The ground state's two gaps alone don't show whether spin–orbit coupling has inverted the bands.", "r²SCAN+rVV10 can choose the wrong magnetic order, or give one to a crystal that really has none."], "caution": "Some of these results are doubtful; see the notes after them.", "structure": {"cell": {"a": 7.033, "b": 12.513, "c": 8.585, "beta": 104.83}, "sites": [["K", "4g", 0, 0.1568, 0], ["Cr", "4h", 0, 0.3337, 0.5], ["U", "2c", 0, 0, 0.5], ["Te", "4i", 0.3046, 0, 0.3044], ["Te", "8j", 0.2391, 0.1809, 0.6938]], "relaxed_in": "r²SCAN+rVV10", "starting_structure": "a calculated one from the Alexandria database"}, "values": {"refractive_index_at_long_wavelengths": 2.76, "electronic_permittivity": 7.66, "refractive_index_at_589_nm": 3.15, "refractive_index_at_589_nm_by_polarisation": {"perpendicular to the ab plane": 2.68, "along b": 3.33, "along a": 3.44}, "birefringence_at_long_wavelengths": 0.489, "birefringence_at_589_nm": 0.762, "abbe_number": null, "onset_of_direct_absorption_at_1_per_μm_eV": 1.37, "onset_above_band_gap_eV": 0.54, "onset_of_direct_absorption_at_10_per_μm_eV": 2.28, "direct_absorption_at_589_nm_per_μm": 9.2, "efficiency_of_an_ideal_solar_cell_0.5_μm_thick_by_direct_absorption_percent": 15.3}, "ground_state": {"method": "r²SCAN+rVV10", "program": "dft", "energy_above_hull_meV_per_atom": 32, "magnetic_order": "ferromagnetic", "kind_of_order_is_decided_in_this_method": false}, "notes_on_the_results": {"notes": ["Spin–orbit coupling takes much of r²SCAN+rVV10's gap, so this spectrum, which lacks it, may be far from the real one.", "Every transition is moved up by 0.97 eV, which makes the least direct gap 1.33 eV, as in HSE06. The band gap in HSE06 is 0.84 eV, and without a phonon or the flip of a spin nothing is absorbed between the two.", "The transition across r²SCAN+rVV10's least direct gap, at a point near k = (0.57, 0, −0.16), is weak: its Kane energy 2|p|²/m is 0.03 eV, as a mean over polarisations. The first transition at that point whose mean Kane energy is 1 eV or more lies 1.89 eV higher.", "Some polarisation reaches 1 per μm at 1.33 eV, and at 2.33 eV all of them do, a spread of 1.00 eV. The first polarisation lies along b and the last perpendicular to the ab plane, 90° apart.", "Up to 8 eV, the mean ε₂, smoothed by 0.1 eV, has peaks of 5.3 at 2.5 eV, 9.0 at 3.5 eV, 6.7 at 5.4 eV and 6.3 at 7.4 eV.", "Light of 589 nm lies above the direct gap, so the index there is the real part of a complex one, which we haven't tested and which can change fast with the wavelength. The mean index doesn't rise from 656 nm to 486, where it is 3.26 and 2.94, so it has no Abbe number.", "The mean indices, the absorption, its onsets and the efficiency are from n and k averaged over the three principal polarisations, whose permittivities are the eigenvalues of the complex tensor. The electronic permittivity is the mean of those eigenvalues in the static limit, and so needn't be the mean index squared. At 589 nm the three polarisations have indices of 2.68, 3.33 and 3.44, and coefficients 4πk/λ of 0.54, 7.7 and 19 per μm. The onsets that are given for single polarisations are for linear ones, which needn't be these. Where the polarisations differ much, a real film or powder can be far from their mean, depending on its grains' size and orientation.", "Sunlight (AM1.5G) offers 52.6 mA/cm² above the band gap of 0.84 eV, of which a film 500 nm thick on a mirror, with no reflection at its front, absorbs 30.8 by direct transitions. With only the radiative loss of a perfect absorber with that gap, a film's efficiency would be 15.3%. That is as uncertain as the absorption near the edge.", "The shift exceeds the gap that it corrects, so the strength of the absorption near the edge is uncertain. Where that absorption is strong, the index is uncertain too, even at long wavelengths. A first run for the spectrum, which isn't listed, settled in another electronic state. It was repeated with the program's search for lower states left on, as it is by default, and then reached the ground state's energy. The same happened to the run for the transitions at the least direct gap. In a magnet one shift for all transitions is crude, and those within an ion's own shell, which colour many such crystals, are missing. With uranium, spin–orbit coupling could lower the edge by anything from almost nothing to about 1.2 eV, and no value from this spectrum is corrected for that. If p, d or f levels of uranium and Te form a band edge, spin–orbit coupling mixes them, which can brighten a weak or forbidden transition, though not one that parity forbids, and can shrink the spread between polarisations. r²SCAN+rVV10 misplaces the f levels of uranium, so the transitions from or to them are unreliable.", "The remaining notes are on the crystal's structure and ground state.", "The magnetic order is undecided, since the lowest states are too close to rank with confidence.", "Calculated moments can open a gap as narrow as this crystal's in one that is really a metal, as r²SCAN's do in TaSe₂, though a real gap may also be wider."]}, "run_times": {"this_property": ["HSE06 single point with band energies, 2 runs (11 atoms, 3×3×3 k-mesh, bands at 7 k-points, spin-polarised): 11 to 20 min each on 16 vCPUs (Intel Xeon).", "PBEsol+U single point, 6 runs (11 atoms, 8 k-points, spin-polarised): 24 s to 2.9 min each on 4 vCPUs (Intel Xeon), summing to 5.4 min.", "PBEsol+U search for the lowest filling of the orbitals (11 atoms, 8 k-points, spin-polarised, light settings): 7.6 min on 4 vCPUs (Intel Xeon).", "r²SCAN+rVV10 single point with independent-particle optics, 2 runs (11 atoms, 144 k-points, spin-polarised): 8.8 min (1 k-point for the optics, 38 empty bands) and 1.8 h (85 empty bands, k·p interpolation between the k-points) on 4 vCPUs (Intel Xeon).", "Together these used 17 vCPU-hours."]}}